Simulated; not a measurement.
{"formula": "Ba3YRh2O9", "space_group": "P-3m1", "property": "magnetic ground state among collinear orders", "method": {"name": "r²SCAN", "program": "dft", "known_error": "On oxides and halides that come out as metals without a U in our tests, it told rightly whether a magnet has a net moment or is an antiferromagnet in 25 of 44, and gave moments to 32 of 38 that have no magnetic order. Its competing phases and elements may have used any of our builds. Put on one zero, their energies agreed within 0.13 meV per atom in nine of ten, but about one magnetic run in fifty ended in another state."}, "notes": ["The moments are spins alone, and a site's is that within a sphere whose radius is about 0.4 of its atom's shortest bond. That holds only a third to three quarters of a 4d or 5d ion's spin.", "A label such as O1 counts that element's sites, in the structure's order.", "Without a U, r²SCAN can turn an insulating oxide or halide with moments into a metal.", "r²SCAN can give a metal moments that are too large, or that the real one lacks, and can choose the wrong order."], "caution": "Some of these results are doubtful; see the notes after them.", "structure": {"cell": {"a": 5.805, "c": 7.141}, "sites": [["Ba", "1a", 0, 0, 0], ["Ba", "2d", "1/3", "2/3", 0.3243], ["Y", "1b", 0, 0, 0.5], ["Rh", "2d", "1/3", "2/3", 0.8411], ["O", "3e", 0.5, 0, 0], ["O", "6i", 0.1769, 0.8231, 0.6813]], "relaxed_in": "r²SCAN", "starting_structure": "a calculated one from the Alexandria database"}, "values": {"magnetic_order": "ferromagnetic", "kind_of_order_is_decided_in_this_method": true, "net_moment_μB_per_formula_unit": 3.0, "magnetisation_T": 0.17, "site_moments_μB": {"Rh": 0.72, "O1": 0.23, "O2": 0.07}, "spin_polarisation_at_fermi_level_percent": -100, "whole_band_gap_of_the_insulating_spin_eV": 1.55, "list_of_orders": [{"order": "parallel spins", "energy_meV_per_magnetic_atom": 0}, {"order": "spins opposed in none of the Rh–Rh pairs at 4.05 Å and all at 5.91 Å", "energy_meV_per_magnetic_atom": 15.0}, {"order": "spins opposed in 1/6 of the Rh–Rh pairs at 4.05 Å and 1/3 at 5.91 Å", "energy_meV_per_magnetic_atom": 27}, {"order": "spins opposed in 1/3 of the Rh–Rh pairs at 4.05 Å and 1/3 at 5.91 Å", "energy_meV_per_magnetic_atom": 49}, {"order": "spins opposed in all of the Rh–Rh pairs at 4.05 Å and none at 5.91 Å (0.5 μB on Rh)", "energy_meV_per_magnetic_atom": 176}]}, "ground_state": {"method": "r²SCAN", "program": "dft", "energy_above_hull_meV_per_atom": 11}, "notes_on_the_results": {"notes": ["By their coarse meshes of k-points, the list's energies can be several meV off.", "The polarisation is averaged over about 0.1 eV, and is negative since it favours the minority spin.", "The pairs that O bridges at over 140° are Rh–O–Rh at 4.05 Å (180°).", "This is the lowest state found from 14 collinear starts. The list's distances and energies, per Rh, are from rougher runs with fewer k-points, on the structure relaxed from parallel spins. With the two compared states relaxed and with the full k-points, the best other state lies 9.2 meV per Rh higher. The list leaves out further states, from +53 up.", "The Rh ions lie on a symmetry axis and, by a rough count from the net moment, may have their d level partly filled. Uniform strains that split it led to no clearly lower state, but no run started from a Jahn–Teller distortion that alternates from ion to ion. So r²SCAN could have missed a gap that needs such a distortion, or an order of the orbitals or charges.", "It is a half-metal, with its gap in the majority spin.", "The ground state leaves out spin–orbit coupling, which is strong on Rh, and can change or remove the moments, and with them the order and any gap."]}}